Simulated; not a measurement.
{"formula": "Zn3B7O13Cl", "space_group": "R3c", "property": "Bader charges", "method": {"name": "r²SCAN, with Bader's analysis of the density", "program": "our DFT code", "known_error": "In our tests on over 100 crystals, our DFT code's and VASP's mean charges of an element differed by 0.01 e in the median, and by about 0.3 e at most, in perchlorates, where our DFT code's match a calculation with all the electrons."}, "notes": ["A Bader charge is not an oxidation state: in a salt it's usually smaller, and in an alloy it also counts how the atoms share the space.", "Our own script averages the atoms' charges, and gives any maximum of the density on a bond between two like atoms of a non-metal or metalloid to those atoms.", "The remaining notes are on the crystal's structure and ground state.", "The gap in r²SCAN is typically 20 to 30% too narrow, by our tests."], "values": {"mean_charges_e": {"Zn": 1.4, "B": 2.44, "O": -1.58, "Cl": -0.66}, "mean_basin_volumes_Å3": {"Zn": 10.3, "B": 1.2, "O": 11.9, "Cl": 26.9}}, "structure": {"cell": {"a": 8.532, "c": 20.976}, "sites": [["Zn", "18b", 0.041, 0.5198, 0], ["B", "6a", 0, 0, 0.1094], ["B", "18b", 0.0042, 0.5017, 0.2564], ["B", "18b", 0.102, 0.2043, 0.4781], ["O", "6a", 0, 0, 0.4955], ["O", "18b", -0.0005, 0.16, 0.612], ["O", "18b", 0.023, 0.2213, 0.9187], ["O", "18b", 0.0261, 0.4373, 0.6947], ["O", "18b", 0.0704, 0.3755, 0.1371], ["Cl", "6a", 0, 0, 0.2747]], "relaxed_in": "r²SCAN", "starting_structure": "a calculated one from the Materials Project"}, "ground_state": {"method": "r²SCAN", "program": "our DFT code", "energy_above_hull_meV_per_atom": 0, "magnetic_order": "none"}, "run_times": {"this_property": ["Our DFT code, r²SCAN single point with Bader charges (48 atoms, 108 k-points): 34 s on 16 vCPUs (AMD EPYC)."]}}